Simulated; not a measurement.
{"formula": "EuMg2", "space_group": "P6_3/mmc", "property": "relaxed structure and formation energy", "method": {"name": "r²SCAN", "program": "dft", "known_error": "On alloys and other crystals with few anions or none in our tests, it missed measured formation enthalpies by 0.05 eV per atom and volumes by 1.5% on average. Its competing phases and elements may have used one too. Put on one zero, their energies agreed within 0.13 meV per atom in nine of ten, but about one magnetic run in fifty ended in another state."}, "notes": ["A learned potential took the relaxation's first steps, and DFT finished it. No distortion of lower symmetry was looked for, except any that an order of spins or orbitals brings, so the crystal may be unstable against one.", "The hull is built from a list of measured and predicted phases of these elements, in the same method. Most of those were relaxed by a learned potential and then loosely by DFT, which in a few left the potential's cell as it was.", "The states at the Fermi level are averaged over about 0.1 eV.", "A label such as Mg1 counts that element's sites, in the structure's order.", "r²SCAN puts Eu's filled 4f levels too high, which narrows the gap of a compound of divalent Eu or closes it, and its volume can be 5% too small.", "r²SCAN can choose the wrong magnetic order in a metal."], "caution": "Some of these results are doubtful; see the notes after them.", "values": {"formation_energy_eV_per_atom": -0.126, "energy_above_hull_meV_per_atom": 0, "cohesive_energy_eV_per_atom": 1.99, "band_gap_eV": 0.0, "states_at_fermi_level_per_eV_per_atom": 0.69, "unenhanced_sommerfeld_coefficient_mJ_per_K2_per_mol_of_atoms": 1.63, "density_g_per_cm3": 3.81, "volume_Å3_per_atom": 29.18, "magnetic_order": "antiferromagnetic", "kind_of_order_is_decided_in_this_method": true, "net_moment_μB_per_formula_unit": 0.0, "dimensions_of_bonding": 3, "is_polar": false, "nearest_neighbours_Å": {"Mg–Mg": 3.13, "Eu–Mg": 3.64}, "neighbours": {"Eu": "12 Mg (3 at 3.64, 3 at 3.69 and 6 at 3.70 Å) and 4 Eu (3 at 3.83 and 1 at 3.89 Å)", "Mg1": "6 Mg at 3.13 Å and 6 Eu at 3.69 Å [icosahedron]", "Mg2": "6 Mg (2 at 3.13, 2 at 3.14 and 2 at 3.15 Å) and 6 Eu (2 at 3.64 and 4 at 3.70 Å) [icosahedron]"}, "lowest_mixture_of_other_formulas": [{"formula": "Eu6Mg23", "space_group": "Fm-3m", "share_of_atoms": 0.569, "formation_energy_eV_per_atom": -0.092, "structure_is_by_analogy": true}, {"formula": "EuMg", "space_group": "Pmma", "share_of_atoms": 0.431, "formation_energy_eV_per_atom": -0.103, "structure_is_from": "the Materials Project"}], "energy_above_that_mixture_meV_per_atom": -29}, "measured": ["Measured at an unlisted temperature: a = 6.388 Å and c = 10.322 Å (Reckeweg et al., Journal of Alloys and Compounds 384, 98, 2004; COD 1536926). The relaxed volume is 4.0% smaller. In the measured cell, the relaxed fractional coordinates put every atom within 0.01 Å of its measured place.", "Measured: volume 30.59 Å³/atom (diffraction).", "Measured: volume 30.40 Å³/atom (diffraction)."], "structure": {"cell": {"a": 6.296, "c": 10.198}, "sites": [["Eu", "4f", "1/3", "2/3", 0.0593], ["Mg", "2a", 0, 0, 0], ["Mg", "6h", 0.8331, 0.6662, 0.25]], "relaxed_in": "r²SCAN", "before_relaxation": {"source": "a measured one from the Crystallography Open Database", "space_group": "P6_3/mmc", "cell": {"a": 6.388, "c": 10.322}, "sites": [["Eu", "4f", "1/3", "2/3", 0.0602], ["Mg", "2a", 0, 0, 0], ["Mg", "6h", 0.8326, 0.6652, 0.25]]}}, "notes_on_the_results": {"notes": ["The formation energy is relative to distorted bcc Eu (antiferromagnetic in r²SCAN) and hcp Mg.", "Another structure of this formula, one from the Materials Project in space group Fd-3m, lies 3 meV per atom above the crystal, which counts as a tie, and has nearly the same volume.", "The relaxed crystal is itself among the listed phases, one from the Materials Project, and the Materials Project or the COD lists a sample in its space group.", "In its magnetic order, a distortion strains the crystal by up to 0.2% and shifts atoms by up to 0.02 Å, which is averaged out in the structure that is given."]}, "run_times": {"relaxation_and_ground_state": ["r²SCAN single point, 5 runs (12 atoms, spin-polarised): from 18 s (48 k-points) to 46 s (196 k-points, light settings) on 4 vCPUs (AMD EPYC), summing to 2.6 min.", "r²SCAN single point, 9 runs (spin-polarised): from 10 s (12 atoms, 196 k-points, light settings) to 36 s (24 atoms, 160 k-points) on 16 vCPUs (AMD EPYC), summing to 3.4 min.", "r²SCAN relaxation, 2 runs (spin-polarised): 33 s (24 atoms, 60 k-points, 4 steps) and 40 s (12 atoms, 144 k-points, 5 steps) on 16 vCPUs (AMD EPYC).", "r²SCAN single point with band energies (24 atoms, 160 k-points, bands at 87 k-points, spin-polarised): 3.1 min on 16 vCPUs (AMD EPYC).", "Together these used 2.2 vCPU-hours."]}}